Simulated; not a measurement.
{"formula": "Mg", "space_group": "P6_3/mmc", "property": "relaxed structure and ground state", "method": {"name": "r²SCAN0", "program": "dft", "in_general": "The crystal is relaxed with density functional theory in a plane-wave PAW code, using r²SCAN0, a hybrid of r²SCAN with a quarter of exact exchange, with spin. DFT starts from a learned potential's guess (PET-MAD or PET-OMat) where that lies near the starting structure, and from the starting structure too where the guess goes far. A few collinear magnetic orders are tried wherever a moment survives, and the relaxation keeps the starting symmetry unless such an order lowers it. All this is at 0 K, for perfectly ordered crystals, without zero-point energy, spin–orbit coupling, a Hubbard U or long-range dispersion forces. Here r²SCAN relaxes each crystal first and searches its magnetic orders. r²SCAN0 then relaxes it again on a coarser k-mesh, and its energy is corrected to the usual mesh by the change that r²SCAN shows between the two. In HSE06, where we tested it, that leaves an error of about 2 meV per atom in an insulator, and up to 20 in a metal. Where both functionals give a crystal no moments and a gap of over 0.15 eV, and r²SCAN shows that the coarser mesh displaces its structure, that is corrected in the same way."}, "notes": ["r²SCAN0 began from r²SCAN's result, and ran on a coarser k-mesh. Its energy is corrected to the usual mesh by the change that r²SCAN shows between the two, which in a metal leaves it uncertain by 5 to 20 meV per atom."], "values": {"volume_Å3_per_atom": 22.55, "density_g_per_cm3": 1.79, "formation_energy_eV_per_atom": 0.0, "band_gap_eV": 0.0, "magnetic_order": "none"}, "structure": {"cell": {"a": 3.188, "c": 5.124}, "sites": [["Mg", "2c", "1/3", "2/3", 0.25]], "relaxed_in": "r²SCAN0", "starting_structure": "a measured one from the Crystallography Open Database", "before_relaxation": {"space_group": "P6_3/mmc", "cell": {"a": 3.209, "c": 5.21}, "sites": [["Mg", "2c", "1/3", "2/3", 0.25]]}}, "measured": ["Measured at 298 K: a = 3.209 Å and c = 5.210 Å (Straumanis, Journal of Applied Physics, 1949; COD 9012001). The relaxed volume is 2.9% smaller."], "notes_on_the_results": {"notes": ["Relaxed Mg: space group P6_3/mmc, 2 atoms in the primitive cell, 22.55 Å³ per atom, 1.79 g/cm³", "Neighbours: Mg has 12 Mg (6 at 3.15 and 6 at 3.19 Å) [anticuboctahedron].", "Formation energy: 0.000 eV per atom, from hcp Mg (space group P6_3/mmc).", "Magnetism: no moments.", "r²SCAN had relaxed the crystal to 22.58 Å³ per atom.", "Band gap (r²SCAN0): none, so it is a metal."]}, "run_times": {"this_calculation": ["r²SCAN single point, 3 runs (2 atoms): from 1 s (1,152 k-points) to 3 s (5,733 k-points) on 4 vCPUs, summing to 7 s.", "r²SCAN relaxation, 2 runs (2 atoms): 9 s (2,560 k-points, 5 steps) and 13 s (5,733 k-points, 4 steps) on 4 vCPUs (Intel Xeon).", "r²SCAN0 relaxation (2 atoms, 1,152 k-points, 4 steps): 38 s on 16 vCPUs (AMD EPYC).", "Together these used 12 vCPU-minutes."]}}